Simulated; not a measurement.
{"formula": "Pd3In2Sb", "space_group": "Cmcm", "property": "relaxed structure and formation energy", "method": {"name": "r²SCAN", "program": "dft", "known_error": "On alloys and other crystals with few anions or none in our tests, it missed measured formation enthalpies by 0.05 eV per atom and volumes by 1.5% on average. Its competing phases and elements may have used any of our builds. Put on one zero, their energies agreed within 0.13 meV per atom in nine of ten, but about one magnetic run in fifty ended in another state."}, "notes": ["A learned potential took the relaxation's first steps, and DFT finished it. No distortion of lower symmetry was looked for, except any that an order of spins or orbitals brings, so the crystal may be unstable against one.", "The values with spin–orbit coupling rest on a further run, with no atom moved. All the others leave it out.", "The hull is built from a list of measured and predicted phases of these elements, in the same method. Most of those were relaxed by a learned potential and then loosely by DFT, which in a few left the potential's cell as it was.", "In our tests the cohesive energies of 22 transition metals missed by 0.4 eV per atom on average, and a compound carries its elements' errors in proportion.", "The states at the Fermi level are averaged over about 0.1 eV.", "A label such as Pd1 counts that element's sites, in the structure's order.", "The formation energy is relative to fcc Pd (ferromagnetic in r²SCAN, unlike the real metal; the moments lower that metal by about 10 meV per Pd atom), tetragonal In and rhombohedral Sb.", "Our list of phases has no other structure of this formula, so none was compared."], "values": {"formation_energy_eV_per_atom": -0.509, "energy_above_hull_meV_per_atom": 23, "cohesive_energy_eV_per_atom": 3.78, "band_gap_eV": 0.0, "states_at_fermi_level_per_eV_per_atom": 0.43, "unenhanced_sommerfeld_coefficient_mJ_per_K2_per_mol_of_atoms": 1.01, "density_g_per_cm3": 9.18, "volume_Å3_per_atom": 20.22, "magnetic_order": "none", "formation_energy_with_spin_orbit_eV_per_atom": -0.505, "band_gap_with_spin_orbit_eV": 0.0, "states_at_fermi_level_with_spin_orbit_per_eV_per_atom": 0.43, "dimensions_of_bonding": 3, "is_polar": false, "nearest_neighbours_Å": {"Pd–Sb": 2.67, "Pd–In": 2.75}, "neighbours": {"Pd1": "2 Sb at 2.67 Å, 4 In at 2.78 Å and 2 Pd at 2.80 Å", "Pd2": "2 Sb at 2.71 Å, 4 In (2 at 2.75 and 2 at 2.77 Å) and 2 Pd at 2.80 Å", "In": "6 Pd (2 at 2.75, 2 at 2.77 and 2 at 2.78 Å)", "Sb": "6 Pd (2 at 2.67 and 4 at 2.71 Å) [distorted trigonal prism]"}, "shortest_distances_of_other_pairs_Å": {"In–In": 3.61, "In–Sb": 3.69, "Sb–Sb": 3.74}, "lowest_mixture_of_other_formulas": [{"formula": "Pd3InSb2", "space_group": "Cmcm", "share_of_atoms": 0.5, "formation_energy_eV_per_atom": -0.491, "structure_is_from": "Alexandria"}, {"formula": "Pd13In9", "space_group": "P-3m1", "share_of_atoms": 0.262, "formation_energy_eV_per_atom": -0.588, "structure_is_by_analogy": true}, {"formula": "Pd2In3", "space_group": "P-3m1", "share_of_atoms": 0.238, "formation_energy_eV_per_atom": -0.556, "structure_is_from": "the Materials Project"}], "energy_above_that_mixture_meV_per_atom": 23}, "structure": {"cell": {"a": 12.316, "b": 7.037, "c": 5.599}, "sites": [["Pd", "4a", 0, 0, 0], ["Pd", "8e", 0.3403, 0, 0], ["In", "8g", 0.1722, 0.1616, 0.25], ["Sb", "4c", 0, 0.6764, 0.25]], "relaxed_in": "r²SCAN", "before_relaxation": {"source": "a calculated one from the Alexandria database", "space_group": "Cmcm", "cell": {"a": 12.607, "b": 6.986, "c": 5.654}, "sites": [["Pd", "4a", 0, 0, 0], ["Pd", "8e", 0.3416, 0, 0], ["In", "8g", 0.1727, 0.1555, 0.25], ["Sb", "4c", 0, 0.6723, 0.25]]}}, "notes_on_the_results": {"notes": ["The relaxed crystal is itself among the listed phases, one from Alexandria.", "No lower state came from starting with parallel spins."]}, "run_times": {"relaxation_and_ground_state": ["The learned potential PET-MAD, first guess at the structure, which DFT may not use (12 atoms): 15 s on 4 vCPUs (AMD EPYC).", "r²SCAN single point, 3 runs (12 atoms): from 16 s (175 k-points, light settings) to 34 s (360 k-points) on 4 vCPUs (AMD EPYC), summing to 72 s.", "r²SCAN single point, 2 runs (12 atoms, 175 k-points, spin-polarised, light settings): 11 s each on 16 vCPUs (AMD EPYC).", "r²SCAN relaxation (12 atoms, 160 k-points, 6 steps): 14 s on 16 vCPUs (AMD EPYC).", "r²SCAN single point with band energies (12 atoms, 192 k-points, bands at 166 k-points): 13 s on 16 vCPUs (AMD EPYC).", "r²SCAN single point with density of states (12 atoms, 90 k-points, 720-point k-mesh for the density of states): 13 s on 16 vCPUs (AMD EPYC).", "r²SCAN+SOC single point with density of states (12 atoms, 90 k-points, 720-point k-mesh for the density of states): 42 s on 16 vCPUs (AMD EPYC).", "Together these used 34 vCPU-minutes."]}}